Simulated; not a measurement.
{"formula": "RuSn", "space_group": "Pm-3m", "property": "optical response and colour of a metal", "method": {"name": "r²SCAN", "program": "dft", "known_error": "In our tests on 21 metals, its reflectance near 633 nm missed the measured one by 4 percentage points in the median, but by 19 to 28 in copper, TiN and AuAl₂, and in an earlier test by 38 in VN."}, "notes": ["The spectrum is that of independent particles, without local fields or spin–orbit coupling. The free electrons' damping isn't calculated, but taken as 0.1 eV. The transitions between bands are smeared by 0.1 eV, and their lifetimes, which would smooth peaks and dips, are left out.", "A reflectance is a flat surface's at normal incidence, and the colour is that of its mirror reflection in daylight. They and ε are means over polarisations. The film is free-standing and has that mean ε, and the sunlight is AM1.5G. The sphere is far smaller than the wavelength, and a value for a range is a mean over photon energy. The dip is the lowest clear local minimum from 390 to 750 nm, and its place is only rough.", "The lowest plasmon is taken as the first energy at which ε₁ rises through zero with an ε₂ under 2, or under 5 if that zero is sharp. The strongest peak of energy loss can lie far higher. Over 8 eV ε₁ often grazes zero, so the plasmon can be many eV wide, and another zero could have counted. Its energy hasn't been tested against measurement."], "values": {"unscreened_plasma_energy_of_free_electrons_eV": 3.97, "lowest_plasmon_eV": 18.4, "interband_onset_eV": null, "reflectance_percent": {"450 nm": 44, "550 nm": 55, "633 nm": 52, "650 nm": 50}, "permittivity_at_633_nm": {"ε1": 7.8, "ε2": 23}, "dip_in_reflectance": {"wavelength_nm": 470, "reflectance_percent": 43}, "interband_ε2": {"0.5 eV": 59, "0.75 eV": 27, "1 eV": 24, "1.25 eV": 20, "1.5 eV": 18, "2 eV": 24, "3 eV": 16, "5 eV": 7.5}, "colour_CIELAB": {"L*": 78, "a*": -2, "b*": 9, "C*": 9}, "sunlight_absorbed_by_an_opaque_piece_percent": 45, "daylight_through_a_10_nm_film_percent": 23, "absorption_of_a_small_sphere_in_water_um2_per_um3": {"400 to 700 nm": 14, "700 to 1350 nm": 6.4}, "mean_interband_ε2_from_800_to_2500_nm": 26}, "structure": {"cell": {"a": 3.208}, "sites": [["Ru", "1a", 0, 0, 0], ["Sn", "1b", 0.5, 0.5, 0.5]], "relaxed_in": "r²SCAN", "starting_structure": "a calculated one from the Open Quantum Materials Database"}, "ground_state": {"method": "r²SCAN", "program": "dft", "energy_above_hull_meV_per_atom": 63, "magnetic_order": "none"}, "notes_on_the_results": {"notes": ["The mean ε₁ first rises through zero at 1.30 eV, but with an ε₂ of 20 that is too damped to count as a plasmon. The lowest zero that is sharp, or has little loss, is the plasmon at 18.40 eV.", "Up to 8 eV, the mean ε₂ of the transitions between bands has local peaks of 25 at 2.0 eV and 23 at 6.5 eV. It is already over 1 at 0.3 eV, the lowest energy that is looked at, so no onset is given. A clear window, in which it stays under 1 just above the plasmon, is looked for only where the plasmon lies under 5 eV.", "Between 0.5 and 5 eV, a small sphere of it in water absorbs with its most prominent peak at 3.64 eV, where its cross-section for each volume is 48 μm² per μm³ and ε is −1.2 + 7.4i. The sphere's plasmon needs ε₁ near −3.5 and a small ε₂."]}, "run_times": {"this_property": ["r²SCAN single point with independent-particle optics (2 atoms, 2,048 k-points, 32 bands, k·p interpolation between the k-points): 16 s on 4 vCPUs (AMD EPYC)."]}}